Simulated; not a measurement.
{"formula": "Ti4Fe5Zn", "space_group": "P4/mmm", "property": "plasma frequency and Fermi velocity", "method": {"name": "r²SCAN", "program": "The DFT code and BoltzTraP2 26.3.1", "known_error": "In our tests on 28 metals, its plasma frequencies missed the measured ones by 13% in the median and were mostly too high, most of all in the magnets Fe and FeSn, at 1.7 and 2.6 times the measured."}, "notes": ["BoltzTraP2 interpolated the bands from 156 irreducible k-points. The sums over the Fermi surface are at 300 K, without spin–orbit coupling. The plasma frequency is Drude's, unscreened. All electrons are taken to have one mean free path λ, which isn't calculated. Correlations that make electrons heavier are left out.", "These are the figures of the magnetic order that is given, and can change much with that order.", "The remaining notes are on the crystal's structure and ground state.", "r²SCAN puts the magnetic metals Cr, Fe and Co too low in energy beside many of their compounds, so one that has been made can seem unstable, most of all where that element is among its competing phases.", "r²SCAN can give a metal moments that are too large, or that the real one lacks, and can choose the wrong order."], "structure": {"cell": {"a": 3.03, "c": 14.663}, "sites": [["Ti", "2g", 0, 0, 0.1017], ["Ti", "2g", 0, 0, 0.305], ["Fe", "1c", 0.5, 0.5, 0], ["Fe", "2h", 0.5, 0.5, 0.2044], ["Fe", "2h", 0.5, 0.5, 0.4057], ["Zn", "1b", 0, 0, 0.5]], "relaxed_in": "r²SCAN", "starting_structure": "a calculated one from the Alexandria database"}, "values": {"plasma_frequency_eV": 4.33, "rms_fermi_velocity_1e5_m_per_s": 4.42, "resistivity_times_mean_free_path_1e-16_ohm_m2": 13.4, "spin_polarisation_of_current_percent": 72}, "ground_state": {"method": "r²SCAN", "program": "dft", "energy_above_hull_meV_per_atom": 98, "magnetic_order": "ferrimagnetic"}, "notes_on_the_results": {"notes": ["The resistivity times λ is 12.5 × 10⁻¹⁶ Ω m² in the ab plane and 15.7 along c, with a harmonic mean of 13.4.", "The mean plasma frequency is 4.02 eV for the majority spin and 1.62 eV for the minority spin, which add in squares. In these sums the two spins have 0.24 and 0.25 states per eV and atom, with root-mean-square velocities of 5.83 and 2.32 × 10⁵ m/s. With one relaxation time, the current's spin polarisation is 72%, in favour of the majority spin."]}, "run_times": {"this_property": ["r²SCAN single point with band energies, 3 runs (10 atoms, 676 k-points, spin-polarised): from 14 s (bands at 70 k-points) to 35 s (bands at 320 k-points) on 16 vCPUs (AMD EPYC), summing to 69 s.", "BoltzTraP2, band interpolation and Boltzmann transport, 2 runs (10 atoms, 24 bands): 20 s (156 irreducible k-points) and 21 s (70 irreducible k-points) on 4 vCPUs (AMD EPYC).", "Together these used 21 vCPU-minutes."]}}